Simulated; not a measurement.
{"formula": "Mn2Al5", "space_group": "C2/m", "property": "electric field gradients and quadrupole couplings", "method": {"name": "r²SCAN", "program": "dft", "known_error": "In our tests on 74 crystals, none a known magnet or with a U, 83 quadrupole couplings lay typically 10% from the measured ones, but small ones can be far off, and in four salts with nearly degenerate d orbitals Fe's Mössbauer splittings were mostly 1.6 to 3 times too large."}, "notes": ["The gradients are for atoms at rest. Vzz is the tensor's principal value of largest size. A coupling is the size of eQVzz/h, for the isotope's tabulated quadrupole moment Q (Stone, IAEA, INDC(NDS)-0833, 2021). A site's number counts its element's sites in the structure's order.", "The gradients are those of the magnetic state, whose order, uneven filling of the orbitals or slight distortion can give a site a gradient or an asymmetry that the structure's symmetry forbids. Where it makes a site's atoms differ, the largest is given. An NQR line leaves out the hyperfine field of that order, which would split it.", "The remaining notes are on the crystal's structure and ground state.", "r²SCAN can give a metal moments that are too large, or that the real one lacks, and can choose the wrong order."], "caution": "Some of these results are doubtful; see the notes after them.", "values": {"sites": {"Mn": {"Vzz_1e21_V_per_m2": -1.03, "asymmetry": 0.16, "isotope": "55Mn", "quadrupole_coupling_size_MHz": 8.21, "highest_NQR_line_MHz": 2.45}, "Al1": {"Vzz_1e21_V_per_m2": 1.55, "asymmetry": 0.03, "Vzz_axis": "along c", "isotope": "27Al", "quadrupole_coupling_size_MHz": 5.5, "highest_NQR_line_MHz": 1.65}, "Al2": {"Vzz_1e21_V_per_m2": 1.5, "asymmetry": 0.58, "Vzz_axis": "along a", "isotope": "27Al", "quadrupole_coupling_size_MHz": 5.31, "highest_NQR_line_MHz": 1.5}, "Al3": {"Vzz_1e21_V_per_m2": 1.25, "asymmetry": 0.61, "Vzz_axis": "at 87° to its shortest bond (to Mn)", "isotope": "27Al", "quadrupole_coupling_size_MHz": 4.43, "highest_NQR_line_MHz": 1.25}}}, "structure": {"cell": {"a": 8.592, "b": 3.861, "c": 6.255, "beta": 101.15}, "sites": [["Mn", "4i", 0.2888, 0, 0.844], ["Al", "2a", 0, 0, 0], ["Al", "4i", 0.1448, 0, 0.428], ["Al", "4i", 0.4228, 0, 0.2661]], "relaxed_in": "r²SCAN", "starting_structure": "a calculated one from the Alexandria database"}, "ground_state": {"method": "r²SCAN", "program": "dft", "energy_above_hull_meV_per_atom": 38, "magnetic_order": "antiferromagnetic"}, "notes_on_the_results": {"notes": ["By Löwdin's projections, Al1's p orbital along the axis of Vzz holds 0.69 electrons, and the two across it 0.86 each on average; Al2's p orbital along the axis of Vzz holds 0.68 electrons, and the two across it 0.79 each on average; Al3's p orbital along the axis of Vzz holds 0.72 electrons, and the two across it 0.80 each on average. These counts move charge from anions to cations, so they compare only between sites with like neighbours, and to about 0.03 electron. In our tests an imbalance of under 0.2 electron followed the gradient poorly.", "At Mn, a coarser mesh of k-points may change the gradient by up to a quarter, or by 0.04 × 10²¹ V/m² where it is small.", "The remaining notes are on the crystal's structure and ground state.", "The crystal's relaxation began in space group R-3m with 7 atoms in the primitive cell, and didn't keep that symmetry.", "Another structure of this formula, one built by analogy with a form of Co₂Al₅, in space group P6_3/mmc, lies 26 meV per atom below the crystal.", "Against the structure on which the magnetic orders were first compared, the lowest one's relaxation strains the crystal by up to 18.2% and shifts atoms by up to 0.06 Å."]}, "run_times": {"this_property": ["r²SCAN single point with electric field gradients, 2 runs (14 atoms, spin-polarised): 15 s (440 k-points) and 29 s (880 k-points) on 16 vCPUs (AMD EPYC).", "r²SCAN single point (14 atoms, 440 k-points, spin-polarised): 22 s on 16 vCPUs (AMD EPYC).", "Together these used 18 vCPU-minutes."]}}